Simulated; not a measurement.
{"formula": "FeGe", "space_group": "Pnma", "property": "magnetic ground state among collinear orders", "method": {"name": "r²SCAN", "program": "dft", "known_error": "On metals of V to Ni other than oxides and halides in our tests, it told rightly whether a magnet has a net moment or is an antiferromagnet in 82 of 96, made strong magnets' net moments 14% too large on average, and gave moments to 13 of 22 that have no magnetic order. Its competing phases and elements may have used any of our builds. Put on one zero, their energies agreed within 0.13 meV per atom in nine of ten, but about one magnetic run in fifty ended in another state."}, "notes": ["The moments are spins alone, and a site's is that within a sphere whose radius is about 0.4 of its atom's shortest bond.", "Moments that are too large can reverse the polarisation's sign, as they do in iron.", "r²SCAN puts the magnetic metals Cr, Fe and Co too low in energy beside many of their compounds, so one that has been made can seem unstable, most of all where that element is among its competing phases.", "In our tests r²SCAN made most magnetic metals' net moments too large, a few by over half. A weak moment can be several times too large, and even a large one may not be real."], "caution": "Some of these results are doubtful; see the notes after them.", "structure": {"cell": {"a": 5.67, "b": 3.259, "c": 5.979}, "sites": [["Fe", "4c", 0.0055, 0.25, 0.1705], ["Ge", "4c", 0.1767, 0.25, 0.5772]], "relaxed_in": "r²SCAN", "starting_structure": "a calculated one from the Alexandria database"}, "values": {"magnetic_order": "ferromagnetic", "kind_of_order_is_decided_in_this_method": true, "net_moment_μB_per_formula_unit": 2.02, "magnetisation_T": 0.85, "site_moments_μB": {"Fe": 2.28, "Ge": -0.11}, "spin_polarisation_at_fermi_level_percent": -14, "list_of_orders": [{"order": "parallel spins", "energy_meV_per_magnetic_atom": 0}, {"order": "spins opposed in none of the Fe–Fe pairs at 2.61 Å, half at 3.00 Å and all at 4.27 Å", "energy_meV_per_magnetic_atom": 38}, {"order": "spins opposed in none of the Fe–Fe pairs at 2.61 Å, half at 3.00 Å and none at 4.27 Å", "energy_meV_per_magnetic_atom": 78}, {"order": "spins opposed in half of the Fe–Fe pairs at 2.61 Å, none at 3.00 Å and half at 4.27 Å", "energy_meV_per_magnetic_atom": 102}, {"order": "spins opposed in all of the Fe–Fe pairs at 2.61 Å, none at 3.00 Å and all at 4.27 Å", "energy_meV_per_magnetic_atom": 193}]}, "measured": ["Measured on FeGe (hexagonal, P6/mmm): ordered moment 1.7 μB (for Fe, neutron diffraction).", "Measured on FeGe (B35-type hexagonal kagome (CoSn type), P6/mmm): ordered moment 1.5 μB (single crystal, for Fe, neutron scattering).", "Measured on FeGe (hexagonal, P6/mmm): ordered moment 1.67 μB (for Fe, 4.2 K).", "Measured on FeGe (cubic B20, P213): saturation moment per atom 0.5 μB.", "Measured on FeGe (B20, P213): saturation moment per atom 0.5 μB (bulk, field-saturated helimagnet)."], "ground_state": {"method": "r²SCAN", "program": "dft", "energy_above_hull_meV_per_atom": 113}, "notes_on_the_results": {"notes": ["By their coarse meshes of k-points, the list's energies can be several meV off.", "The polarisation is averaged over about 0.1 eV, and is negative since it favours the minority spin.", "Another structure of this formula, one from the Materials Project in space group P6/mmm, lies 54 meV per atom below the crystal.", "This is the lowest state found from 19 collinear starts. The list's distances and energies, per Fe, are from rougher runs with fewer k-points, on the structure relaxed from parallel spins. With the two compared states relaxed and with the full k-points, the best other state lies 27 meV per Fe higher. The list leaves out further states, from +113 up."]}}